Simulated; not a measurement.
{"formula": "Sc4Ru2PdSn", "space_group": "R-3m", "property": "Mössbauer parameters", "of": {"nucleus": "119Sn"}, "method": {"name": "r²SCAN", "program": "dft", "known_error": "In our tests its isomer shifts missed 27 measured ones by 0.12 mm/s on average, and its splittings were typically a quarter off, and too large for tin(II)."}, "notes": ["The parameters are for atoms at rest. Velocities are for the γ ray of 23.87 keV. The splitting has the sign of eQVzz, for the excited level's tabulated quadrupole moment Q of −132 mb (Stone, IAEA, INDC(NDS)-0833, 2021).", "The isomer shift is against CaSnO₃ or SnO₂, from the density at the nucleus by a straight line that is fitted to the measured shifts of 27 sites. How well it ranks similar crystals hasn't been tested.", "Spin–orbit coupling is left out, which can move the gradients at and beside Sn. In our tests it moved some heavy elements' by next to nothing, and Bi's in Bi₂Se₃ by over half."], "structure": {"cell": {"a": 4.66, "c": 22.977}, "sites": [["Sc", "6c", 0, 0, 0.1191], ["Sc", "6c", 0, 0, 0.3707], ["Ru", "6c", 0, 0, 0.249], ["Pd", "3a", 0, 0, 0], ["Sn", "3b", 0, 0, 0.5]], "relaxed_in": "r²SCAN", "starting_structure": "a calculated one from the Alexandria database"}, "values": {"sites": {"Sn": {"isomer_shift_mm_per_s": 1.74, "quadrupole_splitting_mm_per_s": -0.01, "Vzz_1e21_V_per_m2": 0.121, "asymmetry": 0, "Vzz_axis": "along c (towards a neighbouring Sc)"}}}, "ground_state": {"method": "r²SCAN", "program": "dft", "energy_above_hull_meV_per_atom": 86, "magnetic_order": "none"}, "notes_on_the_results": {"notes": ["By Löwdin's projections, Sn's valence shell holds 1.37 s and 3.32 p electrons, of which the p orbital along the axis of Vzz holds 1.11 electrons, and the two across it 1.11 each on average. These counts move charge from anions to cations, so they compare only between sites with like neighbours, and to about 0.03 electron. In our tests an imbalance of under 0.2 electron followed the gradient poorly. In a few test crystals an s electron was worth about +3.6 mm/s of shift, and a p electron −0.4."]}, "run_times": {"this_property": ["r²SCAN single point with electric field gradients (8 atoms, 2,916 k-points): 11 s on 16 vCPUs (AMD EPYC).", "r²SCAN single point with electric field gradients (8 atoms, 1,372 k-points): 39 s on 4 vCPUs (Intel Xeon).", "r²SCAN single point (8 atoms, 784 k-points): 29 s on 4 vCPUs (Intel Xeon).", "Together these used 7.5 vCPU-minutes."]}}